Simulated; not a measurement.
{"formula": "Pb4ZrTi3O12", "space_group": "I4mm", "property": "Bader charges", "method": {"name": "r²SCAN, with Bader's analysis of the density", "program": "our DFT code", "known_error": "In our tests on over 100 crystals, our DFT code's and VASP's mean charges of an element differed by 0.01 e in the median, and by about 0.3 e at most, in perchlorates, where our DFT code's match a calculation with all the electrons."}, "notes": ["Sites are numbered by element in the order of the structure's list, and are given only where an element's atoms differ by 0.05 e or more.", "A Bader charge is not an oxidation state: in a salt it's usually smaller, and in an alloy it also counts how the atoms share the space.", "Our own script averages the atoms' charges, and gives any maximum of the density on a bond between two like atoms of a non-metal or metalloid to those atoms.", "The values leave out spin–orbit coupling.", "The remaining notes are on the crystal's structure and ground state.", "The gap in r²SCAN is typically 20 to 30% too narrow, by our tests."], "structure": {"cell": {"a": 7.869, "c": 8.669}, "sites": [["Pb", "8c", 0.241, 0.241, 0], ["Zr", "2a", 0, 0, 0.2853], ["Ti", "2a", 0, 0, 0.7703], ["Ti", "4b", 0, 0.5, 0.2744], ["O", "2a", 0, 0, 0.0594], ["O", "2a", 0, 0, 0.5675], ["O", "4b", 0, 0.5, 0.0734], ["O", "8d", 0.2482, 0, 0.8185], ["O", "8d", 0.2601, 0, 0.3261]], "relaxed_in": "r²SCAN", "starting_structure": "an ordered model of a disordered alloy, made by putting other elements into a structure from the Materials Project or the Crystallography Open Database and relaxing it with the learned potential PET-OMat"}, "values": {"mean_charges_e": {"Pb": 1.42, "Zr": 2.63, "Ti": 2.3, "O": -1.27}, "charges_of_unlike_sites_e": {"O1": -1.32, "O2": -1.2, "O3": -1.17, "O4": -1.28, "O5": -1.3}, "mean_basin_volumes_Å3": {"Pb": 20.1, "Zr": 10.1, "Ti": 7.3, "O": 13.0}}, "ground_state": {"method": "r²SCAN", "program": "our DFT code", "energy_above_hull_meV_per_atom": 17, "magnetic_order": "none"}, "run_times": {"this_property": ["Our DFT code, r²SCAN single point with Bader charges (20 atoms, 192 k-points): 27 s on 4 vCPUs (AMD EPYC)."]}}